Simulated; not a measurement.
{"formula": "RbCl", "space_group": "Fm-3m", "property": "the gap in a hybrid that is tuned to an exact condition in this crystal", "method": {"name": "an optimally tuned hybrid, starting from the crystal as relaxed in r²SCAN+rVV10", "program": "Our DFT code; Quantum ESPRESSO 7.5 and the patched development version 8.0dev_s227 for the tuning; Wannier90 4.0.3", "run_in": "an optimally tuned hybrid with spin–orbit coupling", "in_general": "It is a PBE-based variant of Wing et al.'s hybrid (arXiv:2012.03278). Exact exchange has a share 1/ε∞ at long range. At short range it is tuned until removing an electron from a valence Wannier function costs its level's depth. Elements beyond Ni bring spin–orbit coupling. On 16 simple solids' measured cells, ours missed measured gaps by 0.13 eV on average, 0.4 at worst, allowing for omitted zero-point motion. Quantum ESPRESSO gives the energies, Wannier90 the function, pydefect the images' term and our DFT code the bands. Our own scripts find the share and the function's level and spread, and take spin–orbit coupling and off-mesh edges from a simpler hybrid.", "caveats": ["With r²SCAN's permittivity in place of a hybrid's, this version's gaps lay 0.1 eV under the published method's on average in 16 solids, and 0.3 eV under at most."]}, "notes": ["The crystal as relaxed in r²SCAN+rVV10 was calculated, with no atom moved, in a hybrid based on PBE whose share of exact exchange changes smoothly with the distance between electrons, from one value to another, and is half-way at 1.3 Å. That distance, set by a range parameter of 0.2 per bohr, is held fixed. Quantum ESPRESSO and Wannier90 tuned the share, and our DFT code gave the bands.", "The share at short range was tuned on a Wannier function of the topmost isolated valence bands (3 per formula unit), the one whose mean level was highest in a first trial. Its centre is at Cl, and its spread is 1.60 Å².", "This is the gap of a rigid lattice. Zero-point motion narrows MgO's by 0.5 eV and LiF's by 1.2 (Miglio et al., arXiv:2011.12765; Engel et al., arXiv:2205.04265)."], "structure": {"cell": {"a": 6.547}, "sites": [["Rb", "4a", 0, 0, 0], ["Cl", "4b", 0.5, 0.5, 0.5]], "relaxed_in": "r²SCAN+rVV10", "starting_structure": "a measured one from the Crystallography Open Database"}, "values": {"band_gap_by_the_optimally_tuned_hybrid_in_eV": 8.88, "excess_of_the_least_direct_gap_over_the_band_gap_by_the_optimally_tuned_hybrid_in_eV": 0, "tuned_share_of_exact_exchange_at_short_range_in_%": 50.8, "spread_of_the_Wannier_function_that_it's_tuned_on_in_Å²": 1.6}, "notes_on_the_results": {"notes": ["At long range the share is 44.0%, the inverse of the electronic permittivity, which by perturbation theory in r²SCAN is 2.28.", "In exact theory, taking an electron out of the highest filled level costs just that level's depth. A solid's bands are too spread out to show whether a hybrid obeys this, so it is asked of the function. In a cell of 26 atoms, with 0.94 eV added for the hole's periodic images, taking the electron out cost 0.36 eV more than the depth at a share of 38%, and within 0.01 eV of the depth at a share of 51%. A straight line through those gives the tuned share, 50.8%. An error of a tenth in the images' term would move that by 3.3 points.", "Band gap in the tuned hybrid, with spin–orbit coupling: 8.88 eV, direct, at Γ. Without the coupling the band gap is 8.93 eV."]}, "run_times": {"this_calculation": ["Our DFT code, r²SCAN DFPT permittivity and Born charges with their ground state (2 atoms, 5×5×5 k-mesh): 4 s on 4 vCPUs (Intel Xeon).", "pydefect, image-charge correction: 2 s on 4 vCPUs (AMD EPYC).", "Our DFT code, PBE-based global hybrid single point (2 atoms, 4×4×4 k-mesh): 2 s on 16 vCPUs (Intel Xeon).", "Our DFT code, range-separated hybrid single point (2 atoms, 4×4×4 k-mesh): 9 s on 16 vCPUs (Intel Xeon).", "Our DFT code, r²SCAN+SOC single point with band energies (2 atoms, 5×5×5 k-mesh, with a search for the band edges over many further k-points): 3 s on 4 vCPUs (AMD EPYC).", "Our DFT code, PBE-based global hybrid+SOC single point (2 atoms, 4×4×4 k-mesh): 6 s on 16 vCPUs (Intel Xeon)."]}}